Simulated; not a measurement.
{"step": "Ir(EtCp)(CO)2* + O* → Ir(cyclo[C(CHCH3)CHCHCHCH])(CO)2* + OH*", "covered_by": "O*, 12 in the cell, or 7.4 a nm²", "abbreviations": {"EtCp": "ethylcyclopentadienyl, C7H9"}, "face": "Ir(111)", "about": "Part of a network of reactions for the thermal atomic layer deposition of Ir on itself. The slab was cut from the crystal at rev-vdW-DF2's lattice (a = 3.859 Å), and is 11.1 Å thick, with its lowest 67% of atoms held. In rev-vdW-DF2's tests of this slab with Cl, CO and an adatom, a finer k-mesh than the energies' moved an energy of adsorption by up to 0.02 eV (1.0%), a wider cell (where the site was the same) by 0.05 eV (2.3%), and more held layers by 0.06 eV (2.9%), where the percentages are of those energies' mean size.", "method": "Plane-wave PAW DFT in our DFT code. rev-vdW-DF2 made the structures and vibrations, from starts that learned potentials proposed, and r²SCAN+rVV10, optB88-vdW and RPBE are single points on those structures. optB88-vdW is close kin to rev-vdW-DF2, so their agreement shows little. RPBE has no dispersion, so it binds large fragments too weakly, to the slab and to each other. A star marks what is adsorbed. Energies are electronic, with no zero-point energy unless they say so. PET-MAD ran with D3 dispersion. The slab is Ir150, with its lowest 100 atoms held, in a cell of 1.61 nm² by 30 Å, with a dipole correction. Its k-mesh is 2×2 shifted for structures and 3×3 shifted for energies, which are extrapolated from a Gaussian smearing of 0.2 eV. Each energy had a search for lower electronic states. rev-vdW-DF2's also tested for a magnet, and the other methods have spin only where it found one. In a bond or a structure the slab's atoms are marked (s) and the layer's (l), and z is from the slab's highest atom under the layer alone. Atoms count as bonded within 1.22 times the sum of their covalent radii plus 0.1 Å, and hollows of different stacking aren't told apart. Wavenumbers are with the slab held still, so by the reduced mass the stretch of a bond to one of its atoms is too low, by up to about half where that atom is much the lighter. The layer is held still too, so the stretch of a heavy atom's bond to one of its light atoms can be several times too low. The layer's copies are spectators, and whatever the equation names is added to them. Every structure has that same count, which stay whole on the slab but are arranged anew, and its energy is taken against the layer alone, as its own search arranged it, which needn't be the lowest way. What is added can squeeze the spectators into the rest of a small cell, which can cost more than on a wide face at this coverage. Only a metal atom that is added, bare or in a complex, may bond to spectators, and not if one of its ligands is their like. Any other bond to one counts as another species, and so as another step. Whether such a layer would form, or last at a process's temperature, isn't tested here. Each reactant and product is at its lowest found, in a cell of its own with the whole layer. But Ir(EtCp)(CO)2* was sought by landing the free molecule, so a lower form may lie behind a barrier. A path may pass through such a form, and the values still count from the given one.", "the_layer_alone_in_rev-vdW-DF2": {"copies_by_their_bonds": {"O to 3 Ir": 12}}, "search": "The learned potential PET-MAD began 18 scans and 40 guesses with the bonds half made, tried tops in 64 further arrangements of the spectators, and refined the lowest. DFT tried 3 of its lowest paths, and a lower one may exist. Moves between sites, of the spectators too, are taken to be faster than the step.", "known_errors": ["Against 15 barriers of small molecules on Ru, Rh, Ir and NiAl, derived from measurements (three are those of functionals that match molecular beams, one of them RPBE), the mean absolute error was 0.41 eV (46% of the mean size) in rev-vdW-DF2, 0.50 (55%) in r²SCAN+rVV10, 0.35 (39%) in optB88-vdW and 0.16 (18%) in RPBE. On average rev-vdW-DF2 put the 7 from the gas 0.56 eV (77%) too low, the 5 splittings on the surface 0.29 eV (31%) too low and the 3 recombinations 0.28 eV (22%) too high. In rev-vdW-DF2, 29 differences between them of over 0.2 eV (0.87 on average) were 58% off, and 86% had the right sign. So rev-vdW-DF2 missed our pass mark (0.2 eV and 25%, with differences under 50% off and 85% right in sign). RPBE met it. Trends between faces are barely tested. No measured case had a halogen, a precursor or a large ligand, or was on Mo or a silicide.", "In all 26 whole reactions that were checked against tabulated enthalpies (of metal halides, carbonyls and RuO₄), all four methods put the way from the gaseous precursor to the film too far uphill, by a mean 1.6 to 1.9 eV a molecule (47% to 57% of the mean size). Their spread doesn't show this error, and how it's shared among the steps is unknown.", "That check is of clean faces. Among spectators only two values were checked, water's binding among O on Ru and CO's barrier to burning among O on Rh (with 0.44 of a layer, against the measured 0.5), and the mean absolute error was 0.18 eV (20% of the mean size) in rev-vdW-DF2, 0.33 (37%) in r²SCAN+rVV10, 0.18 (21%) in optB88-vdW and 0.27 (30%) in RPBE. These are too few for a pass.", "A lower arrangement may exist. A fragment that is no step's reactant has seldom had such a start.", "Of 161 random states and tops on covered faces, a search twice as long from another seed found one lower by over 0.1 eV for 29 (18%), by 1.12 eV at most, and only a higher one for 25. It found one for 1 of the 2 that had none.", "In 14 random cases with no spin in the narrower cells, VASP's r²SCAN+rVV10 gave the saddles' heights over their two ends within 0.008 eV of this program's on average (1.0% of their mean size), and 0.04 eV at worst."], "outcome": "The top is a saddle that was converged on DFT's forces, with a negative curvature along its mode. DFT relaxations from its two sides gave the structures before and after it. Those could stop at 0.05 eV/Å, so either may be a shelf and no true minimum.", "top_above_the_reactants_eV": {"covered": {"rev-vdW-DF2": 1.18, "r²SCAN+rVV10": 1.15, "optB88-vdW": 1.14, "RPBE": 1.5, "range": "0.36 eV, 29% of their mean size (0.04 eV without RPBE)"}, "clean": {"rev-vdW-DF2": 1.15, "r²SCAN+rVV10": 1.17, "optB88-vdW": 1.2, "RPBE": 1.14}}, "rise_of_the_top_from_the_clean_face_eV": {"rev-vdW-DF2": 2.34, "r²SCAN+rVV10": 2.26, "optB88-vdW": 2.33, "RPBE": 2.83, "range": "0.57 eV, 23% of their mean size (0.08 eV without RPBE)", "signs": "agree"}, "rates": {"about": "By transition-state theory, at kT/h over the highest in free energy of the top and the two sides, with no tunnelling, diffusion or count of equivalent paths. Where two fragments meet, a constant is per site, and is to be multiplied by both coverages. The adsorbate's atoms vibrate harmonically on a rigid slab, with imaginary modes and those under 50 cm⁻¹ raised to that, which understates the entropy of what is loosely bound. They leave out the layer's own vibrations and the entropy of its arrangements. The products apart have no energy here, so no rise to them is counted.", "°C": [200, 300, 400], "forward": {"rev-vdW-DF2_zero_point_change_to_the_top_eV": -0.16, "rev-vdW-DF2_prefactor_over_the_top_at_300_°C_per_s": "3.9e+12", "log10_rate_constant_per_s": {"rev-vdW-DF2": [1.7, 3.7, 5.0], "r²SCAN+rVV10": [2.1, 3.9, 5.3], "optB88-vdW": [2.1, 4.0, 5.3], "RPBE": [-1.7, 0.8, 2.6], "range": [3.8, 3.2, 2.7], "range_without_RPBE": [0.4, 0.3, 0.3]}}}, "in_rev-vdW-DF2": {"apart": {"Ir(EtCp)(CO)2*": "Ir to 3 Ir; C to 1 Ir (×4)", "O*": "O to 3 Ir"}, "along_the_path": {"before": {"eV_against_the_top_on_the_structures_mesh": -0.72, "parting_C6–H8_Å": 1.1, "forming_H8–O22_Å": 2.43, "bonded": "Ir to 3 Ir; C to 1 Ir (×4); O to 3 Ir"}, "top": {"eV_against_the_top_on_the_structures_mesh": 0.0, "parting_C6–H8_Å": 1.33, "forming_H8–O22_Å": 1.28, "bonded": "Ir to 3 Ir; C to 1 Ir (×4); O to 2 Ir"}, "after": {"eV_against_the_top_on_the_structures_mesh": -0.49, "parting_C6–H8_Å": 2.21, "forming_H8–O22_Å": 0.99, "bonded": "Ir to 3 Ir; C to 1 Ir (×4); O to 2 Ir"}}, "at_the_top": {"bonds_to_the_slab_Å": {"Ir1–Ir(s)": [2.59, 2.65, 2.75], "C10–Ir(s)": [2.18], "C12–Ir(s)": [2.19], "C14–Ir(s)": [2.16], "C20–Ir(s)": [2.03], "O22–Ir(s)": [2.04, 2.08]}, "own_bonds_Å": {"C2–C6": 1.52, "C6–H8": 1.33, "C6–C9": 1.41, "C9–C10": 1.46, "C10–C12": 1.5, "C12–C14": 1.51, "Ir1–C16": 2.14, "C9–C16": 1.48, "C14–C16": 1.53, "Ir1–C18": 1.88, "C18–O19": 1.15, "Ir1–C20": 2.04, "C20–O21": 1.18}, "bader_charge_e": -0.49, "bader_charges_e": {"Ir1": 0.44, "C2": 0.03, "C6": -0.11, "C9": -0.02, "C10": -0.1, "C12": -0.07, "C14": -0.09, "C16": -0.13, "C18": 0.98, "O19": -1.08, "C20": 0.84, "O21": -1.06, "O22": -0.81}, "work_function_eV": {"the_layer_alone": 6.26, "with_it": 5.42}, "wavenumbers_cm-1": "1182i 60 65 73 87 97 116 120 151 154 175 199 220 230 269 299 354 393 416 430 433 445 464 479 486 493 524 593 618 643 686 725 842 856 887 906 923 943 980 988 1002 1019 1030 1050 1147 1163 1181 1206 1227 1241 1251 1329 1364 1415 1431 1486 1832 2008 2915 2931 2949 2970 3002 3022 3023 3033", "to_the_nearest_spectators_Å": ["C12–O(l) 2.63", "O22–O(l) 2.74", "O22–O(l) 2.83"], "structure_Å": "Ir1 0.00 0.00 2.06; C2 2.49 0.02 4.48; H3 2.36 -0.53 5.43; H4 1.51 0.46 4.21; H5 3.18 0.86 4.67; C6 3.03 -0.88 3.39; H7 4.08 -1.20 3.52; H8 3.23 -0.02 2.40; C9 2.21 -1.85 2.77; C10 2.67 -3.05 2.08; H11 3.65 -3.43 2.38; C12 1.52 -4.00 2.02; H13 1.55 -4.85 2.72; C14 0.29 -3.11 2.07; H15 -0.62 -3.58 2.46; C16 0.73 -1.86 2.83; H17 0.39 -1.91 3.88; C18 -1.33 0.05 3.39; O19 -2.19 0.04 4.15; C20 0.12 2.04 2.06; O21 0.26 2.85 2.91; O22 3.68 0.79 1.52; Ir(s) -1.33 -0.50 -0.10; Ir(s) 1.34 -0.53 -0.16; Ir(s) -0.05 1.87 0.05; Ir(s) 2.72 -2.84 -0.09; Ir(s) 1.44 -5.11 0.13; Ir(s) -0.01 -2.85 -0.05; Ir(s) 4.00 -0.47 -0.06; Ir(s) 2.68 1.79 0.00; O(l) -0.09 -5.93 1.23; O(l) 5.38 -1.34 1.19; O(l) 2.67 3.42 1.23"}}, "notes": ["Some of the clean face's values are from a cell of another width."], "doubts": ["Some of these results are doubtful; see the notes after them."], "notes_on_the_results": {"doubts": ["Ir(EtCp)(CO)2* on the clean face has a ring that lies on the slab, and holds its Ir by only one carbon, so it's well on the way to splitting."]}, "run_times": ["a search for a fragment's layers with the learned potential PET-MAD (179 atoms): 2,130 s on 16 vCPUs (AMD EPYC).", "anneals by molecular dynamics, and relaxations with a learned potential, and not DFT (162 atoms): 146 s on one shared H100.", "relaxations with a learned potential, and not DFT (162 atoms): 1 s on one shared H100.", "rev-vdW-DF2 relaxation of a slab in our DFT code, 4 runs (162 atoms): 179 to 242 s each on 16 vCPUs (AMD EPYC).", "a run of our DFT code that needed more memory, 3 runs (162 to 184 atoms): 199 to 470 s each on 16 vCPUs (AMD EPYC, Intel Xeon).", "rev-vdW-DF2 single point on a slab in our DFT code, with a search for lower electronic states, 3 runs (162 to 184 atoms): 805 to 1,697 s each on 32 vCPUs (Intel Xeon).", "a search for a fragment's poses with the learned potential PET-MAD (171 atoms): 3,372 s on 16 vCPUs (AMD EPYC).", "a search for a step's saddles with the learned potential PET-MAD, 2 runs (172 to 184 atoms): 3,491 to 3,942 s each on 16 vCPUs (AMD EPYC).", "a search for a fragment's poses among spectators with the learned potential PET-MAD (183 atoms): 2,201 s on 16 vCPUs (Intel Xeon).", "rev-vdW-DF2 search for a saddle and its ends in our DFT code, with the learned potential PET-MAD choosing the steps (184 atoms): 2,982 s on 16 vCPUs (AMD EPYC).", "r²SCAN+rVV10 single point on a slab in our DFT code, with a search for lower electronic states, 2 runs (162 to 184 atoms): 582 to 1,079 s each on 16 vCPUs (AMD EPYC, Intel Xeon).", "optB88-vdW single point on a slab in our DFT code, with a search for lower electronic states, 2 runs (162 to 184 atoms): 253 to 315 s each on 16 vCPUs (AMD EPYC).", "RPBE single point on a slab in our DFT code, with a search for lower electronic states, 2 runs (162 to 184 atoms): 204 to 267 s each on 16 vCPUs (AMD EPYC, Intel Xeon).", "rev-vdW-DF2 single point on a slab in our DFT code, with a search for lower electronic states (162 atoms): 308 s on 16 vCPUs (Intel Xeon).", "rev-vdW-DF2 force constants of an adsorbate by finite differences in our DFT code, 4 runs (184 atoms): 1,943 to 5,169 s each on 16 vCPUs (AMD EPYC, Intel Xeon)."]}